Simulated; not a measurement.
{"formula": "CaYMg14", "space_group": "P-6m2", "property": "plasma frequency and Fermi velocity", "method": {"name": "r²SCAN", "program": "The DFT code and BoltzTraP2 26.3.1", "known_error": "In our tests on 28 metals, its plasma frequencies missed the measured ones by 13% in the median and were mostly too high, most of all in the magnets Fe and FeSn, at 1.7 and 2.6 times the measured."}, "notes": ["BoltzTraP2 interpolated the bands from 308 irreducible k-points. The sums over the Fermi surface are at 300 K, without spin–orbit coupling. The plasma frequency is Drude's, unscreened. All electrons are taken to have one mean free path λ, which isn't calculated. Correlations that make electrons heavier are left out."], "caution": "The crystal's structure or ground state is in some doubt; see the notes after the results.", "structure": {"cell": {"a": 6.617, "c": 10.355}, "sites": [["Ca", "1a", 0, 0, 0], ["Y", "1b", 0, 0, 0.5], ["Mg", "2h", "1/3", "2/3", 0.2522], ["Mg", "3j", 0.503, 0.497, 0], ["Mg", "3k", 0.5044, 0.4956, 0.5], ["Mg", "6n", 0.8291, 0.1709, 0.2524]], "relaxed_in": "r²SCAN", "starting_structure": "a calculated one from the Alexandria database"}, "values": {"plasma_frequency_eV": 3.8, "rms_fermi_velocity_1e5_m_per_s": 5.42, "resistivity_times_mean_free_path_1e-16_ohm_m2": 20.2, "lowest_plasma_frequency_eV": 3.04, "highest_plasma_frequency_eV": 4.13, "resistivity_times_mean_free_path_along_best_axis_1e-16_ohm_m2": 17.7, "resistivity_times_mean_free_path_along_worst_axis_1e-16_ohm_m2": 28.7}, "ground_state": {"method": "r²SCAN", "program": "dft", "energy_above_hull_meV_per_atom": 56, "magnetic_order": "none"}, "notes_on_the_results": {"notes": ["The plasma frequency is 4.13 eV in the ab plane and 3.04 along c, with a root mean square of 3.80. On their own k-mesh, these sums have 0.46 states per eV and atom at the Fermi level.", "The resistivity times λ is 17.7 × 10⁻¹⁶ Ω m² in the ab plane and 28.7 along c, with a harmonic mean of 20.2.", "The remaining notes are on the crystal's structure and ground state.", "Learned potentials relaxed some other structures of this formula and put them higher, and DFT didn't calculate them, so one may still be lower."]}, "run_times": {"this_property": ["r²SCAN single point with band energies, 7 runs (16 atoms, 144 k-points): from 13 s (bands at 24 k-points) to 63 s (bands at 320 k-points) on 16 vCPUs (AMD EPYC), summing to 4.2 min.", "BoltzTraP2, band interpolation and Boltzmann transport, 4 runs (16 atoms): from 4 s (10 bands, 24 irreducible k-points) to 6 s (10 bands, 308 irreducible k-points) on 4 vCPUs (AMD EPYC), summing to 22 s.", "Together these used 68 vCPU-minutes."]}}